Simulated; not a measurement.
{"formula": "Li4Ba2SrAs4", "space_group": "Immm", "property": "band gap", "method": {"name": "HSE06, without phonons or spin–orbit coupling, but for the values that name the coupling", "program": "dft", "known_error": "In our tests on 27 semiconductors to which it gave under 1 eV, HSE06 missed the measured gap by 0.2 eV on average."}, "notes": ["HSE06's band edges were sought on its k-mesh, at points where the ground state's bands lie at or near their edges, and where its own levels pointed to a narrower gap. So a place that symmetry doesn't fix is usually taken from those bands, and is only rough.", "Coordinates of k are in the reciprocal axes of the conventional cell."], "structure": {"cell": {"a": 4.716, "b": 7.014, "c": 15.432}, "sites": [["Li", "8l", 0, 0.1945, 0.1739], ["Ba", "4i", 0, 0, 0.3672], ["Sr", "2b", 0, 0.5, 0.5], ["As", "4g", 0, 0.3209, 0], ["As", "4j", 0.5, 0, 0.2083]], "relaxed_in": "r²SCAN", "starting_structure": "a calculated one from the Open Quantum Materials Database"}, "values": {"band_gap_eV": 0.56, "gap_type": "indirect", "valence_top_at": "zone-boundary point k = (0, 0, 1)", "conduction_bottom_at": "near k = (0, 0.49, 0.02)", "least_direct_gap_eV": 0.83, "least_direct_gap_at": "near k = (0, 0.47, 0)", "band_gap_with_spin_orbit_eV": 0.55}, "ground_state": {"method": "r²SCAN", "program": "dft", "energy_above_hull_meV_per_atom": 2, "band_gap_eV": 0.29, "magnetic_order": "none"}, "notes_on_the_results": {"notes": ["The gap with spin–orbit coupling is HSE06's, less the 0.01 eV that the coupling takes from the gap in r²SCAN on this structure."]}, "run_times": {"this_property": ["HSE06 single point with band energies, 3 runs (11 atoms, 72 k-points): from 19 s (bands at 10 k-points) to 36 s (bands at 5 k-points) on 16 vCPUs, summing to 89 s.", "r²SCAN+SOC single point with band energies (11 atoms, 60 k-points, with a search for the band edges over many further k-points): 31 s on 16 vCPUs (AMD EPYC).", "Together these used 32 vCPU-minutes.", "Of these, the runs added for a study of the band edges with spin–orbit coupling (methods run: r²SCAN+SOC) used 8.3 vCPU-minutes.", "A calculation may also rest on runs that weren't added for it."]}}